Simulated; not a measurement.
{"material": "amorphous SiO₂/largely crystalline HfO₂ with an oxide layer of 50% Lu and 50% Nb", "family": "dipole layers between amorphous silica and largely crystalline hafnia", "design": {"dopant": "Nb", "codopant": "Lu", "share": 50}, "added_cations_1e14_per_cm2": {"Lu": 3.63, "Nb": 3.63}, "method": "Learned potentials made this structure. NEP89 quenched the two films, and PET-MAD relaxed them, and then, with every mass set to 25 u, melted the middle of the stack at 5000 K, held it at 3200 K for 4.5 ps, cooled it to 1400 K in 9 ps and then to 100 K, and relaxed it. r²SCAN at 500 eV (PAW, Γ point, dipole correction) then relaxed it for up to 12 steps, towards 0.12 eV/Å. Atoms tagged 0 stayed where the potentials put them, and those tagged 2 moved as one body. The undoped stacks' and crystalline oxides' values were calculated beforehand in the DFT code, with the same PAW files. A threshold shift is the vacuum step of a blank, which is the same stack with a layer of HfO₂, less this stack's.", "check_against_measurements": "This method missed its check: for six elements, differences between mean shifts were 0.32 V off, where 0.25 was allowed and predicting no change gives 0.44. That supports a large change's direction, and not its size. The other quantities are unchecked. No measured shift was compared for Lu. No measured shift was compared for Nb.", "limits": "There is no silicon channel, gate metal or fixed charge, and the layer was put at the interface by hand. The potentials have no explicit long-range electrostatics. PET-MAD's energies favour large dipoles more than r²SCAN's do, so it probably exaggerates differences between layers. The slab's free faces can set its gap. The melt's height is fixed by an assumed volume for each oxide, which the added thickness mostly repeats.", "note": "This is one small glass. Its step scatters from glass to glass by 0.6 to 1.2 V, depending on the layer, so only the mean of many is a prediction. A state's shares are as the DFT code divides it among the atoms, and another division would give other shares.", "zero_of_the_shifts": "The blank only adds HfO₂ to HfO₂, which should shift nothing, yet its vacuum step lies 0.26 ± 0.05 V from that of the stack with no layer, for an unknown cause. So the zero of these shifts is unsure by about that much, and those from the blank were mostly more negative than the measured ones.", "threshold_shift_of_all_cells_V": {"mean": 0.104, "standard_error": 0.074, "cells": 128, "mean_from_the_stack_with_no_layer": 0.369}, "r2SCAN": {"vacuum_step_hafnia_less_silica_eV": -0.528, "slab_gap_eV": 2.955, "highest_filled_state_shares": {"Si": 0.0, "O": 0.94, "Hf": 0.06, "Nb": 0.01, "Lu": 0.0}, "lowest_empty_state_shares": {"Si": 0.0, "O": 0.35, "Hf": 0.07, "Nb": 0.58, "Lu": 0.01}, "threshold_shift_V": -0.713, "largest_force_left_eV_per_angstrom": 0.09, "dopants": {"Lu": {"effective_coordination_number": 5.47, "oxygen_bond_angstrom": 2.212, "share_of_its_oxygens_on_Si": 0.24, "share_of_its_oxygens_on_Hf": 0.67}, "Nb": {"effective_coordination_number": 5.28, "oxygen_bond_angstrom": 1.952, "share_of_its_oxygens_on_Si": 0.14, "share_of_its_oxygens_on_Hf": 0.67}}, "Si_O_Si_bridges": 42, "oxygens_on_one_Si": 11, "O_O_bonds": 0}, "structure_from_the_learned_potentials": {"cell_angstrom": [10.5, 10.5, 30.0], "elements": "Si Si O O O O Si Si O Si Si Si O O Si O O O O O Si Si Si O Si Si O O Si Si O Si O O O O O Si Si O O O O O O O O O O O Si O Si O O O Si O O O Si O O O O O O O O Si Si O O O O O Hf Hf Hf O O O Hf O O O O O Hf O Hf O Hf O O O O Hf O O Hf O Hf Hf Hf O O Hf Hf O Hf O O O O O Hf O O O O O Hf Hf Hf O Hf O Hf O O O O O O Hf O O O O O Hf O Hf O Nb Lu Lu O O O Nb Nb Nb Lu O O O O O Lu O O O O O O O", "tags": "111011101000100000101010100111110001000011100110010010100101111001100101112111111212122221212121122212221112112222121112212121122211112222221121111111111111111111111111", "positions_angstrom": [[6.545, 9.12, 13.488], [8.127, 1.114, 9.458], [2.015, 5.791, 9.862], [2.651, 1.291, 7.46], [0.792, 4.271, 12.959], [3.742, 6.032, 17.319], [4.342, 7.575, 11.862], [8.625, 1.405, 6.351], [7.072, 5.26, 11.501], [2.862, 2.906, 7.391], [1.826, 6.92, 8.744], [10.411, 3.842, 6.301], [3.13, 3.447, 15.099], [6.499, 3.457, 7.624], [7.624, 4.631, 7.668], [4.256, 3.054, 6.469], [7.015, 5.874, 6.844], [8.949, 10.359, 5.928], [4.986, 6.67, 10.652], [7.37, 8.236, 5.802], [0.158, 0.422, 11.308], [3.783, 0.12, 7.498], [2.493, 4.247, 10.176], [3.461, 9.398, 6.467], [6.559, 6.736, 11.073], [7.291, 8.768, 9.009], [8.755, 1.414, 7.994], [8.12, 2.255, 13.478], [9.707, 9.202, 13.655], [7.891, 4.063, 10.589], [9.952, 10.455, 14.653], [4.585, 2.727, 15.27], [2.096, 7.242, 5.598], [6.136, 8.044, 8.119], [7.091, 1.838, 5.865], [9.355, 5.797, 15.855], [9.135, 4.276, 7.214], [0.604, 6.722, 6.085], [6.324, 7.329, 6.655], [3.176, 3.6, 8.849], [6.01, 6.515, 15.954], [1.622, 0.141, 10.624], [7.49, 2.48, 10.182], [7.843, 4.937, 9.232], [9.776, 2.42, 5.719], [7.52, 7.754, 10.274], [1.612, 8.363, 9.466], [1.421, 3.504, 6.884], [3.222, 7.095, 7.92], [0.198, 1.778, 12.222], [3.409, 7.758, 6.442], [8.639, 8.682, 8.05], [6.736, 1.481, 13.865], [4.869, 7.239, 5.933], [3.49, 8.817, 11.308], [10.0, 7.893, 5.82], [8.78, 8.806, 6.401], [9.41, 0.587, 10.288], [7.026, 10.352, 9.257], [9.275, 3.934, 11.345], [0.232, 3.372, 11.77], [6.398, 0.159, 12.947], [1.119, 3.393, 10.412], [5.224, 0.85, 7.273], [3.758, 9.966, 8.959], [7.698, 0.8, 19.496], [3.363, 4.258, 11.51], [0.204, 5.249, 5.464], [0.657, 6.54, 7.702], [2.627, 9.484, 10.061], [5.748, 2.313, 6.752], [10.275, 9.636, 12.208], [9.642, 5.22, 19.109], [4.369, 1.224, 15.814], [7.906, 2.465, 24.53], [9.052, 2.874, 20.448], [9.437, 4.359, 17.298], [0.284, 4.003, 20.275], [9.758, 7.169, 20.447], [0.928, 5.932, 20.858], [7.472, 4.77, 17.834], [2.656, 5.97, 24.524], [5.344, 7.607, 20.314], [10.348, 2.468, 24.473], [0.192, 0.406, 18.853], [7.908, 5.964, 24.525], [2.65, 9.469, 24.528], [10.302, 7.721, 22.516], [9.053, 7.717, 24.103], [6.035, 7.09, 18.5], [6.466, 9.465, 23.003], [10.429, 7.815, 14.04], [9.054, 0.714, 24.105], [8.43, 6.008, 21.143], [7.579, 4.212, 22.714], [1.021, 2.157, 20.852], [6.129, 9.449, 20.847], [3.8, 0.716, 24.103], [5.052, 0.715, 22.518], [7.581, 0.713, 22.717], [2.165, 0.714, 19.861], [5.052, 7.714, 22.516], [3.8, 7.718, 24.1], [3.802, 4.217, 24.105], [5.57, 0.838, 20.231], [3.382, 9.095, 16.624], [3.51, 7.161, 19.952], [1.216, 5.97, 22.997], [2.242, 6.266, 18.805], [5.911, 5.813, 20.951], [6.466, 5.964, 23.002], [7.58, 7.716, 22.715], [5.052, 4.216, 22.52], [10.303, 0.716, 22.517], [9.383, 9.252, 20.25], [10.349, 5.969, 24.47], [1.773, 3.21, 16.969], [6.178, 2.7, 20.899], [2.461, 4.359, 19.546], [2.33, 7.72, 22.709], [2.331, 0.72, 22.712], [0.822, 7.746, 18.987], [6.465, 2.462, 23.003], [4.243, 3.886, 20.606], [1.214, 9.47, 22.998], [5.205, 4.342, 19.01], [9.279, 1.756, 15.032], [10.344, 9.47, 24.473], [1.217, 2.468, 23.0], [2.655, 2.469, 24.529], [0.318, 2.934, 15.688], [1.089, 5.278, 17.119], [3.93, 10.205, 19.3], [5.466, 2.506, 13.905], [5.091, 9.465, 24.471], [9.053, 4.214, 24.101], [5.097, 2.465, 24.477], [5.099, 5.969, 24.476], [7.901, 9.466, 24.536], [2.331, 4.218, 22.714], [2.135, 6.363, 14.937], [7.285, 0.942, 17.505], [10.303, 4.214, 22.515], [9.534, 0.848, 20.492], [1.446, 9.784, 20.922], [10.037, 9.093, 18.262], [4.069, 7.432, 15.433], [7.18, 8.077, 17.013], [5.964, 9.782, 17.337], [3.724, 1.989, 20.495], [5.391, 3.72, 16.257], [5.627, 5.281, 17.369], [4.141, 0.087, 17.348], [0.44, 6.799, 15.586], [2.706, 4.821, 13.402], [8.117, 8.8, 13.652], [8.639, 9.878, 17.15], [2.575, 1.455, 17.774], [8.554, 2.473, 16.85], [0.439, 8.315, 16.614], [7.504, 4.449, 20.092], [3.816, 6.833, 13.16], [6.016, 7.983, 12.286], [5.63, 8.788, 14.722], [0.353, 3.138, 18.336], [8.771, 7.677, 18.455], [7.23, 0.942, 15.337], [5.526, 1.523, 18.289]]}, "structure_after_r2SCAN": {"cell_angstrom": [10.5, 10.5, 30.0], "elements": "Si Si O O O O Si Si O Si Si Si O O Si O O O O O Si Si Si O Si Si O O Si Si O Si O O O O O Si Si O O O O O O O O O O O Si O Si O O O Si O O O Si O O O O O O O O Si Si O O O O O Hf Hf Hf O O O Hf O O O O O Hf O Hf O Hf O O O O Hf O O Hf O Hf Hf Hf O O Hf Hf O Hf O O O O O Hf O O O O O Hf Hf Hf O Hf O Hf O O O O O O Hf O O O O O Hf O Hf O Nb Lu Lu O O O Nb Nb Nb Lu O O O O O Lu O O O O O O O", "tags": "111011101000100000101010100111110001000011100110010010100101111001100101112111111212122221212121122212221112112222121112212121122211112222221121111111111111111111111111", "positions_angstrom": [[6.543, 8.875, 13.473], [8.134, 1.101, 9.46], [2.014, 5.788, 9.859], [2.651, 1.291, 7.46], [0.78, 4.196, 12.96], [3.642, 5.686, 17.251], [4.283, 7.434, 11.792], [8.625, 1.405, 6.351], [7.036, 5.205, 11.482], [2.862, 2.906, 7.391], [1.826, 6.92, 8.744], [10.411, 3.842, 6.301], [3.03, 3.128, 15.018], [6.499, 3.457, 7.624], [7.624, 4.631, 7.668], [4.256, 3.054, 6.469], [7.015, 5.874, 6.844], [8.949, 10.359, 5.928], [4.959, 6.58, 10.559], [7.37, 8.236, 5.802], [0.16, 0.357, 11.295], [3.783, 0.12, 7.498], [2.458, 4.23, 10.164], [3.461, 9.398, 6.467], [6.524, 6.674, 11.026], [7.291, 8.768, 9.009], [8.755, 1.414, 7.994], [8.036, 1.943, 13.409], [9.713, 8.969, 13.548], [7.875, 4.036, 10.585], [9.904, 10.167, 14.621], [4.48, 2.396, 15.188], [2.096, 7.242, 5.598], [6.136, 8.044, 8.119], [7.091, 1.838, 5.865], [9.28, 5.422, 15.708], [9.135, 4.276, 7.214], [0.604, 6.722, 6.085], [6.324, 7.329, 6.655], [3.176, 3.6, 8.849], [5.9, 6.133, 15.871], [1.64, 0.122, 10.618], [7.481, 2.464, 10.156], [7.843, 4.937, 9.232], [9.776, 2.42, 5.719], [7.484, 7.728, 10.26], [1.595, 8.367, 9.435], [1.421, 3.504, 6.884], [3.222, 7.095, 7.92], [0.195, 1.718, 12.199], [3.409, 7.758, 6.442], [8.639, 8.682, 8.05], [6.635, 1.207, 13.8], [4.869, 7.239, 5.933], [3.476, 8.722, 11.268], [10.0, 7.893, 5.82], [8.78, 8.806, 6.401], [9.413, 0.549, 10.274], [7.026, 10.352, 9.257], [9.241, 3.882, 11.371], [0.205, 3.315, 11.764], [6.265, -0.12, 12.908], [1.069, 3.396, 10.386], [5.224, 0.85, 7.273], [3.758, 9.966, 8.959], [7.544, 0.415, 19.441], [3.35, 4.177, 11.473], [0.204, 5.249, 5.464], [0.657, 6.54, 7.702], [2.631, 9.458, 10.053], [5.748, 2.313, 6.752], [10.312, 9.534, 12.152], [9.584, 4.892, 19.009], [4.25, 0.89, 15.71], [7.696, 2.056, 24.459], [8.906, 2.506, 20.311], [9.331, 4.033, 17.207], [0.145, 3.625, 20.19], [9.589, 6.77, 20.351], [0.76, 5.549, 20.8], [7.379, 4.452, 17.758], [2.446, 5.561, 24.452], [5.175, 7.205, 20.243], [10.138, 2.059, 24.402], [0.042, 0.032, 18.764], [7.698, 5.555, 24.454], [2.439, 9.06, 24.456], [10.092, 7.312, 22.445], [8.842, 7.308, 24.032], [5.897, 6.716, 18.435], [6.256, 9.056, 22.931], [10.403, 7.549, 13.882], [8.843, 0.305, 24.034], [8.219, 5.632, 21.002], [7.369, 3.803, 22.642], [0.845, 1.766, 20.776], [5.941, 9.048, 20.773], [3.59, 0.307, 24.032], [4.842, 0.306, 22.447], [7.371, 0.304, 22.646], [2.01, 0.337, 19.785], [4.842, 7.305, 22.445], [3.59, 7.309, 24.029], [3.592, 3.808, 24.033], [5.404, 0.444, 20.154], [3.281, 8.788, 16.507], [3.346, 6.847, 19.821], [1.006, 5.561, 22.926], [2.096, 5.903, 18.692], [5.666, 5.371, 20.866], [6.256, 5.555, 22.93], [7.37, 7.307, 22.644], [4.842, 3.806, 22.449], [10.093, 0.307, 22.446], [9.227, 8.871, 20.148], [10.139, 5.56, 24.399], [1.658, 2.874, 16.871], [6.013, 2.304, 20.829], [2.345, 4.023, 19.47], [2.12, 7.311, 22.637], [2.121, 0.31, 22.64], [0.672, 7.372, 18.884], [6.255, 2.053, 22.932], [4.112, 3.518, 20.511], [1.003, 9.061, 22.926], [5.103, 3.911, 18.899], [9.166, 1.44, 14.993], [10.134, 9.061, 24.401], [1.007, 2.059, 22.928], [2.445, 2.06, 24.457], [0.192, 2.625, 15.598], [0.995, 4.929, 16.988], [3.767, 9.852, 19.21], [5.36, 2.224, 13.816], [4.881, 9.056, 24.399], [8.843, 3.804, 24.029], [4.887, 2.056, 24.405], [4.888, 5.56, 24.405], [7.691, 9.056, 24.464], [2.121, 3.809, 22.642], [2.109, 6.123, 14.902], [7.169, 0.579, 17.454], [10.093, 3.805, 22.443], [9.393, 0.461, 20.41], [1.256, 9.416, 20.835], [9.89, 8.713, 18.19], [4.017, 7.149, 15.385], [7.027, 7.729, 16.926], [5.829, 9.435, 17.306], [3.564, 1.619, 20.423], [5.3, 3.356, 16.184], [5.512, 4.918, 17.302], [4.013, -0.217, 17.273], [0.331, 6.461, 15.42], [2.723, 4.628, 13.401], [8.124, 8.591, 13.449], [8.504, 9.514, 17.061], [2.448, 1.107, 17.69], [8.46, 2.114, 16.821], [0.256, 7.906, 16.507], [7.327, 4.03, 19.999], [3.752, 6.688, 13.084], [5.952, 7.8, 12.262], [5.746, 8.446, 14.762], [0.257, 2.798, 18.243], [8.62, 7.303, 18.369], [7.102, 0.652, 15.272], [5.39, 1.167, 18.212]]}, "run_times": ["melt and quench of 2 cells with the learned potential PET-MAD, 64 runs (168 atoms): 2,389 to 7,216 s each on 4 vCPUs (AMD EPYC, Intel Xeon).", "r²SCAN relaxation, 128 runs (168 atoms): 129 to 948 s each on 16 vCPUs (AMD EPYC, Intel Xeon).", "HSE06 single point, 4 runs (168 atoms): 418 to 875 s each on 16 vCPUs (AMD EPYC, Intel Xeon)."]}